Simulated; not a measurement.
{"formula": "Rb2FeSnCl6", "space_group": "Immm", "property": "relaxed structure and formation energy", "method": {"name": "r²SCAN+U+rVV10 (U = 2.5 eV on Fe)", "program": "dft", "known_error": "On oxides and halides with a U in our tests, it missed measured formation enthalpies by 0.03 eV per atom and volumes by 2% on average. Its competing phases and elements may have used any of our builds. Put on one zero, their energies agreed within 0.13 meV per atom in nine of ten, but about one magnetic run in fifty ended in another state."}, "notes": ["A learned potential took the relaxation's first steps, and DFT finished it. No distortion of lower symmetry was looked for, except any that an order of spins or orbitals brings, so the crystal may be unstable against one.", "The values with spin–orbit coupling rest on a further run, with no atom moved and the spins started along c. All the others leave it out.", "The hull is built from a list of measured and predicted phases of these elements, in the same method. Most of those were relaxed by a learned potential and then loosely by DFT, which in a few left the potential's cell as it was.", "The energies of the metals with a U, and of O₂, F₂ and Cl₂, each have a shift that is fitted to measured formation enthalpies.", "A label such as Cl1 counts that element's sites, in the structure's order.", "The formation energy is relative to bcc Rb, Fe's fitted energy, grey Sn and Cl₂'s fitted energy.", "Our list of phases has no other structure of this formula, so none was compared.", "Its gap is called direct or indirect in the zone of the magnetic cell, which is twice as large as the crystal's primitive cell and folds its bands.", "In our tests on five chlorides and bromides, the gap in r²SCAN with a U was up to 1.5 eV too narrow.", "r²SCAN+U+rVV10 can choose the wrong magnetic order, or give one to a crystal that really has none.", "With a U, an order of the d orbitals can distort a crystal far more than it really does."], "caution": "Some of these results are doubtful; see the notes after them.", "structure": {"cell": {"a": 7.336, "b": 7.4, "c": 10.467}, "sites": [["Rb", "4i", 0, 0, 0.2486], ["Fe", "2b", 0, 0.5, 0.5], ["Sn", "2d", 0.5, 0, 0.5], ["Cl", "4j", 0.5, 0, 0.2373], ["Cl", "8n", 0.2645, 0.2359, 0]], "relaxed_in": "r²SCAN+U+rVV10 (U = 2.5 eV on Fe)", "before_relaxation": {"source": "a calculated one from the Alexandria database", "space_group": "Fm-3m", "cell": {"a": 10.568}, "sites": [["Rb", "8c", 0.25, 0.25, 0.25], ["Fe", "4a", 0, 0, 0], ["Sn", "4b", 0.5, 0.5, 0.5], ["Cl", "24e", 0.2346, 0, 0]]}}, "values": {"formation_energy_eV_per_atom": -1.61, "energy_above_hull_meV_per_atom": 43, "band_gap_eV": 2.42, "gap_is_direct": false, "least_direct_gap_eV": 2.55, "density_g_per_cm3": 3.26, "volume_Å3_per_atom": 28.41, "magnetic_order": "antiferromagnetic", "kind_of_order_is_decided_in_this_method": true, "net_moment_μB_per_formula_unit": 0.0, "formation_energy_with_spin_orbit_eV_per_atom": -1.606, "band_gap_with_spin_orbit_eV": 2.4, "dimensions_of_bonding": 3, "is_polar": false, "nearest_neighbours_Å": {"Fe–Cl": 2.46, "Sn–Cl": 2.75, "Rb–Cl": 3.67}, "neighbours": {"Rb": "12 Cl (2 at 3.67, 4 at 3.69 and 6 at 3.70 Å) [RbCl₁₂ cuboctahedron]", "Fe": "6 Cl (4 at 2.46 and 2 at 2.48 Å) [FeCl₆ octahedron]", "Sn": "6 Cl at 2.75 Å [SnCl₆ octahedron]", "Cl1": "1 Fe at 2.48 Å, 1 Sn at 2.75 Å (Fe–Cl–Sn 180°) and 4 Rb (2 at 3.67 and 2 at 3.70 Å)", "Cl2": "1 Fe at 2.46 Å, 1 Sn at 2.75 Å (Fe–Cl–Sn 180°) and 4 Rb (2 at 3.69 and 2 at 3.70 Å)"}, "lowest_mixture_of_other_formulas": [{"formula": "RbFeCl3", "space_group": "C2/c", "share_of_atoms": 0.5, "formation_energy_eV_per_atom": -1.681, "structure_is_from": "the Materials Project"}, {"formula": "RbSnCl3", "space_group": "P2_1/c", "share_of_atoms": 0.5, "formation_energy_eV_per_atom": -1.623, "structure_is_by_analogy": true}], "energy_above_that_mixture_meV_per_atom": 43}, "notes_on_the_results": {"notes": ["The crystal's structure is within 0.1 Å of space group Fm-3m.", "The crystal's relaxation began in space group Fm-3m with 10 atoms in the primitive cell, and didn't keep that symmetry.", "Through its 6 Cl, Fe shares corners with 6 Sn. Through its 6 Cl, Sn shares corners with 6 Fe. That count leaves out Rb.", "Occupations of the d shells' natural orbitals, out of 1 for each spin, with U = 2.5 eV on Fe: Fe, majority 1.00 × 3, 0.99 × 2 and minority 0.99, 0.14, 0.11, 0.03 × 2.", "The electrons with a U may settle in several states, and this is the lowest that a search found in this cell. The orbitals with a U have less symmetry than the starting structure, and the atoms were free to follow."]}, "run_times": {"relaxation_and_ground_state": ["The learned potential PET-OMat, first guess at the structure, which DFT may not use (10 atoms): 9 s on 4 vCPUs (AMD EPYC).", "r²SCAN+U+rVV10 single point, 2 runs (10 atoms, 3×3×3 k-mesh, spin-polarised): 36 to 37 s each on 4 vCPUs (Intel Xeon).", "r²SCAN+U+rVV10 search for the lowest filling of the orbitals, 3 runs (spin-polarised, light settings): from 40 s (20 atoms, 4 k-points) to 2.4 min (10 atoms, 2×2×2 k-mesh) on 4 vCPUs (Intel Xeon), summing to 4.0 min.", "r²SCAN+U+rVV10 single point, 10 runs (10 atoms): from 11 s (3×3×3 k-mesh, light settings) to 27 s (48 k-points, spin-polarised) on 4 vCPUs (Intel Xeon), summing to 2.9 min.", "r²SCAN+U+rVV10 single point, 6 runs (20 atoms, spin-polarised, light settings): from 8 s to 11 s (both of those: 24 k-points) on 16 vCPUs (Intel Xeon), summing to 55 s.", "r²SCAN+U+rVV10 relaxation (10 atoms, 3×3×3 k-mesh, spin-polarised, 6 steps): 33 s on 4 vCPUs (Intel Xeon).", "r²SCAN+U+rVV10 relaxation, 5 runs (spin-polarised): from 6 s (10 atoms, 3×3×3 k-mesh, 2 steps) to 27 s (20 atoms, 64 k-points, 3 steps) on 16 vCPUs (Intel Xeon), summing to 69 s.", "r²SCAN+U+rVV10 single point with band energies, 4 runs (20 atoms, spin-polarised): from 9 s (15 k-points, bands at 9 k-points) to 61 s (64 k-points, bands at 56 k-points) on 16 vCPUs (Intel Xeon), summing to 2.2 min.", "r²SCAN+U+rVV10+SOC single point with band energies (20 atoms, 15 k-points, bands at 9 k-points): 39 s on 16 vCPUs (Intel Xeon).", "Together these used 1.9 vCPU-hours."]}}